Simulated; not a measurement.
{"formula": "C12H5Cl5", "space_group": "P-1", "property": "electric field gradients and quadrupole couplings", "method": {"name": "r²SCAN+rVV10", "program": "dft", "known_error": "In our tests on 74 crystals, 83 quadrupole couplings of various elements lay typically 10% from the measured ones, and within 25% four times in five, though small ones can be far off."}, "notes": ["The gradients are for atoms at rest. Vzz is the tensor's principal value of largest size. A coupling is the size of eQVzz/h, for the isotope's tabulated quadrupole moment Q (Stone, IAEA, INDC(NDS)-0833, 2021). A site's number counts its element's sites in the structure's order.", "Our tests had no ²H. Where water or a CH₃, NH₃ or NH₄ group turns, a measured coupling is an average, and can be far smaller.", "The remaining notes are on the crystal's structure and ground state.", "In a crystal of molecules, the gap in r²SCAN+rVV10 was typically 35 to 45% narrower than by G₀W₀ in our tests."], "caution": "Some of these results are doubtful; see the notes after them.", "structure": {"cell": {"a": 6.651, "b": 7.866, "c": 11.992, "alpha": 89.87, "beta": 76.73, "gamma": 84.56}, "sites": [["C", "2i", 0.0493, 0.1875, 0.2838], ["C", "2i", 0.0487, 0.2269, 0.4855], ["C", "2i", 0.1399, 0.1183, 0.1666], ["C", "2i", 0.1432, 0.1586, 0.3762], ["C", "2i", 0.1441, 0.677, 0.4974], ["C", "2i", 0.1414, 0.7129, 0.6959], ["C", "2i", 0.1581, 0.2301, 0.075], ["C", "2i", 0.1921, 0.9431, 0.1459], ["C", "2i", 0.2289, 0.1648, 0.9641], ["C", "2i", 0.2386, 0.6472, 0.5882], ["C", "2i", 0.2591, 0.8832, 0.0336], ["C", "2i", 0.2797, -0.0085, 0.9411], ["H", "2i", 0.1178, 0.366, 0.0901], ["H", "2i", 0.1754, 0.8543, 0.2156], ["H", "2i", 0.2162, 0.6893, 0.7667], ["H", "2i", 0.3348, 0.9428, 0.8542], ["H", "2i", 0.388, 0.5732, 0.5745], ["Cl", "2i", 0.1708, 0.199, 0.5964], ["Cl", "2i", 0.2533, 0.3024, 0.8497], ["Cl", "2i", 0.2664, 0.5932, 0.3633], ["Cl", "2i", 0.3155, 0.6656, 0.0061], ["Cl", "2i", 0.3838, 0.0449, 0.357]], "relaxed_in": "r²SCAN+rVV10", "starting_structure": "a measured one from the Crystallography Open Database"}, "values": {"sites": {"C1": {"Vzz_1e21_V_per_m2": 1.99, "asymmetry": 0.47}, "C2": {"Vzz_1e21_V_per_m2": 2.62, "asymmetry": 0.78}, "C3": {"Vzz_1e21_V_per_m2": 2.32, "asymmetry": 0.52}, "C4": {"Vzz_1e21_V_per_m2": 2.73, "asymmetry": 0.93}, "C5": {"Vzz_1e21_V_per_m2": -2.96, "asymmetry": 0.92}, "C6": {"Vzz_1e21_V_per_m2": 2.68, "asymmetry": 0.15}, "C7": {"Vzz_1e21_V_per_m2": 2.22, "asymmetry": 0.18}, "C8": {"Vzz_1e21_V_per_m2": 2.35, "asymmetry": 0.26}, "C9": {"Vzz_1e21_V_per_m2": -3.48, "asymmetry": 0.66}, "C10": {"Vzz_1e21_V_per_m2": 2.53, "asymmetry": 0.34}, "C11": {"Vzz_1e21_V_per_m2": -3.43, "asymmetry": 0.64}, "C12": {"Vzz_1e21_V_per_m2": 2.04, "asymmetry": 0.19}, "H1": {"Vzz_1e21_V_per_m2": 2.84, "asymmetry": 0.08, "isotope": "2H", "quadrupole_coupling_size_MHz": 0.197, "highest_NQR_line_MHz": 0.151}, "H2": {"Vzz_1e21_V_per_m2": 2.85, "asymmetry": 0.08, "isotope": "2H", "quadrupole_coupling_size_MHz": 0.197, "highest_NQR_line_MHz": 0.152}, "H3": {"Vzz_1e21_V_per_m2": 2.83, "asymmetry": 0.07, "isotope": "2H", "quadrupole_coupling_size_MHz": 0.195, "highest_NQR_line_MHz": 0.15}, "H4": {"Vzz_1e21_V_per_m2": 2.89, "asymmetry": 0.08, "isotope": "2H", "quadrupole_coupling_size_MHz": 0.2, "highest_NQR_line_MHz": 0.154}, "H5": {"Vzz_1e21_V_per_m2": 2.89, "asymmetry": 0.08, "isotope": "2H", "quadrupole_coupling_size_MHz": 0.2, "highest_NQR_line_MHz": 0.154}, "Cl1": {"Vzz_1e21_V_per_m2": 37.0, "asymmetry": 0.2, "Vzz_axis": "towards a neighbouring C", "isotope": "35Cl", "quadrupole_coupling_size_MHz": 73.1, "highest_NQR_line_MHz": 36.8}, "Cl2": {"Vzz_1e21_V_per_m2": 35.2, "asymmetry": 0.11, "Vzz_axis": "towards a neighbouring C", "isotope": "35Cl", "quadrupole_coupling_size_MHz": 69.5, "highest_NQR_line_MHz": 34.8}, "Cl3": {"Vzz_1e21_V_per_m2": 36.3, "asymmetry": 0.11, "Vzz_axis": "towards a neighbouring C", "isotope": "35Cl", "quadrupole_coupling_size_MHz": 71.7, "highest_NQR_line_MHz": 35.9}, "Cl4": {"Vzz_1e21_V_per_m2": 35.2, "asymmetry": 0.1, "Vzz_axis": "towards a neighbouring C", "isotope": "35Cl", "quadrupole_coupling_size_MHz": 69.6, "highest_NQR_line_MHz": 34.9}, "Cl5": {"Vzz_1e21_V_per_m2": 36.6, "asymmetry": 0.19, "Vzz_axis": "towards a neighbouring C", "isotope": "35Cl", "quadrupole_coupling_size_MHz": 72.4, "highest_NQR_line_MHz": 36.4}}}, "ground_state": {"method": "r²SCAN+rVV10", "program": "dft", "energy_above_hull_meV_per_atom": 226, "magnetic_order": "none"}, "notes_on_the_results": {"notes": ["By Löwdin's projections, Cl1's p orbital along the axis of Vzz holds 1.25 electrons, and the two across it 1.93 each on average; Cl3's p orbital along the axis of Vzz holds 1.26 electrons, and the two across it 1.93 each on average; Cl5's p orbital along the axis of Vzz holds 1.26 electrons, and the two across it 1.93 each on average. These counts move charge from anions to cations, so they compare only between sites with like neighbours, and to about 0.03 electron. In our tests such counts followed large changes of a gradient, but not always those of about 10%.", "Where the asymmetry is near 1, Vzz's sign and axis say little.", "The remaining notes are on the crystal's structure and ground state.", "Its volume ends 5% smaller than in the measured structure from which it began. The calculation leaves out thermal and zero-point expansion."]}, "run_times": {"this_property": ["r²SCAN+rVV10 single point with electric field gradients (44 atoms, 72 k-points): 24 s on 16 vCPUs (AMD EPYC).", "r²SCAN+rVV10 single point (44 atoms, 72 k-points): 36 s on 16 vCPUs (AMD EPYC).", "Together these used 16 vCPU-minutes."]}}